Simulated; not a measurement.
{"formula": "RbK2PuBr6", "space_group": "P2_1/c", "property": "orbital make-up of the electronic states", "method": {"name": "r²SCAN+U (U = 1 eV on Pu), with Löwdin's projections of the states", "program": "dft", "known_error": "We haven't tested it with a U on an f shell, and without a U another choice of orbitals often changes a share by 10 to 60% of itself, and typically moves a centre by 0.1 eV, or by 0.3 for an early metal's d and 0.7 for a metal's p."}, "notes": ["The DFT code projects the states on free atoms' orbitals, made orthogonal by Löwdin's method, and our own script averages over energy, so counts and shares are approximate.", "A shell's centre is the mean energy of the middle 80% of its filled states, over all its element's atoms, and its marks are the means around their 10% and 90% points. Its count includes its share of the bonds, so a formally empty shell has one too.", "Energies are from the valence-band top, and states are counted down to −12 eV, or −17 for Rb 4p, K 3p, Pu 6d and Br 4p. A shell may have gaps between its marks, so its centre is a mean and needn't be a level. Weight in a distant band can pull a mark far out, and the centre too.", "The U lowers the filled states of the shell that it acts on and raises the empty ones, so these figures depend on its size.", "In reality the 5f states of Pu are much changed by spin–orbit coupling and by correlation, which are left out, so their figures are only a rough guide.", "The shares of the highest filled and the lowest empty state are means over any states that are degenerate with them. Those within 0.3 eV can differ, since a flatter band nearby can outweigh that state.", "The rest of the states lies in shells that aren't named, such as most elements' outer s, or in no orbital, as between the atoms. Most metals' empty p shells aren't projected on, so their neighbours' counts and shares take in part of that weight.", "The d shell of Pu is wide enough to take in part of the neighbours' states, so its weight in the filled states can be too high.", "These states are calculated without spin–orbit coupling, which would split Br 4p and Rb 4p.", "The remaining notes are on the crystal's structure and ground state.", "With spin–orbit coupling a gap in r²SCAN+U is usually too narrow, so it needn't be nearer the real one than the gap without.", "r²SCAN+U can choose the wrong magnetic order, or give one to a crystal that really has none."], "caution": "The crystal's structure or ground state is in some doubt; see the notes after the results.", "values": {"filled_shells": {"Rb 4p": {"electrons_per_atom": 6.0, "centre_eV": -10.03, "lower_mark_eV": -10.0, "upper_mark_eV": -10.0}, "K 3p": {"electrons_per_atom": 6.0, "centre_eV": -12.93, "lower_mark_eV": -13.0, "upper_mark_eV": -12.9}, "Pu 6d": {"electrons_per_atom": 1.9, "centre_eV": null, "lower_mark_eV": null, "upper_mark_eV": -2.1}, "Pu 5f": {"electrons_per_atom": 5.2, "centre_eV": -0.56, "lower_mark_eV": -1.9, "upper_mark_eV": 0.0}, "Br 4p": {"electrons_per_atom": 5.5, "centre_eV": -1.92, "lower_mark_eV": -2.7, "upper_mark_eV": -1.2}}, "shares_within_0.3_eV_of_the_valence_band_top_percent": {"Pu 5f": 89, "Br 4p": 10, "the rest": 1}, "shares_within_0.3_eV_of_the_conduction_band_bottom_percent": {"Pu 5f": 92, "Br 4p": 6, "the rest": 1}, "shares_of_the_highest_filled_state_percent": {"Pu 5f": 99, "Br 4p": 1}, "shares_of_the_lowest_empty_state_percent": {"Pu 5f": 93, "Br 4p": 5, "the rest": 2}, "other_spins_edge_below_the_valence_band_top_eV": 1.13, "other_spins_edge_above_the_conduction_band_bottom_eV": 1.71, "top_and_bottom_have_opposite_spins": false}, "structure": {"cell": {"a": 7.879, "b": 8.643, "c": 14.196, "beta": 127.1}, "sites": [["Rb", "2a", 0, 0, 0], ["K", "4e", 0.2634, 0.08, 0.7329], ["Pu", "2d", 0.5, 0, 0.5], ["Br", "4e", 0.1204, 0.0805, 0.2701], ["Br", "4e", 0.2513, 0.6677, 0.0517], ["Br", "4e", 0.4361, 0.2231, 0.0932]], "relaxed_in": "r²SCAN+U (U = 1 eV on Pu)", "starting_structure": "a calculated one from the Alexandria database"}, "ground_state": {"method": "r²SCAN+U", "program": "dft", "energy_above_hull_meV_per_atom": 25, "magnetic_order": "ferromagnetic", "kind_of_order_is_decided_in_this_method": false}, "notes_on_the_results": {"notes": ["Part of Pu 6d lies far down, among the s bands, which pull its lower mark down to −14.2 eV, and can pull its centre too, which comes out at −4.53 eV, so neither is given as a value.", "The highest energy at which Rb 4p holds most of the states is −10.00 eV, and the next band begins 6.75 eV above that. The highest energy at which K 3p holds most of the states is −12.80 eV, and the next band begins 2.75 eV above that.", "The remaining notes are on the crystal's structure and ground state.", "The ground state's moments on plutonium are the spins alone, without the orbital moments that spin–orbit coupling brings. The real moments on plutonium, and their order, may be quite different, or they may vanish.", "The magnetic order is undecided, since the lowest states are too close to rank with confidence.", "The electrons with a U may settle in several states, and this is the lowest that a search found in this cell."]}, "run_times": {"this_property": ["r²SCAN+U single point with density of states (20 atoms, 36 k-points, 245-point k-mesh for the density of states, spin-polarised): 4.4 min on 16 vCPUs (Intel Xeon)."]}}